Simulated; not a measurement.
{"formula": "Y5MgRu4", "space_group": "P4/mmm", "property": "electric field gradients and quadrupole couplings", "method": {"name": "r²SCAN", "program": "dft", "known_error": "In our tests on 74 crystals, 83 quadrupole couplings of various elements lay typically 10% from the measured ones, and within 25% four times in five, though small ones can be far off."}, "notes": ["The gradients are for atoms at rest. Vzz is the tensor's principal value of largest size. A coupling is the size of eQVzz/h, for the isotope's tabulated quadrupole moment Q (Stone, IAEA, INDC(NDS)-0833, 2021). A site's number counts its element's sites in the structure's order."], "caution": "Some of these results are doubtful; see the notes after them.", "values": {"sites": {"Y1": {"Vzz_1e21_V_per_m2": null}, "Y2": {"Vzz_1e21_V_per_m2": null}, "Y3": {"Vzz_1e21_V_per_m2": 3.01, "asymmetry": 0.0}, "Mg": {"Vzz_1e21_V_per_m2": -0.2, "asymmetry": 0.0, "Vzz_axis": "along c", "isotope": "25Mg", "quadrupole_coupling_size_MHz": 0.98, "highest_NQR_line_MHz": 0.294}, "Ru1": {"Vzz_1e21_V_per_m2": 0.24, "asymmetry": 0.0, "isotope": "101Ru", "quadrupole_coupling_size_MHz": 2.63, "highest_NQR_line_MHz": 0.788}, "Ru2": {"Vzz_1e21_V_per_m2": 2.19, "asymmetry": 0.0, "isotope": "101Ru", "quadrupole_coupling_size_MHz": 24.4, "highest_NQR_line_MHz": 7.32}}}, "structure": {"cell": {"a": 3.416, "c": 18.303}, "sites": [["Y", "1a", 0, 0, 0], ["Y", "2g", 0, 0, 0.1837], ["Y", "2g", 0, 0, 0.3656], ["Mg", "1d", 0.5, 0.5, 0.5], ["Ru", "2h", 0.5, 0.5, 0.0929], ["Ru", "2h", 0.5, 0.5, 0.281]], "relaxed_in": "r²SCAN", "starting_structure": "a calculated one from the Alexandria database"}, "ground_state": {"method": "r²SCAN", "program": "dft", "energy_above_hull_meV_per_atom": 13, "magnetic_order": "none"}, "notes_on_the_results": {"notes": ["In 10²¹ V/m², Vzz comes out as +0.09 (asymmetry 0.00) at Y1 and −0.03 (asymmetry 0.00) at Y2. That isn't given as a value, since it changes much with the k-points.", "At Mg, a coarser mesh of k-points changes the gradient by 10%.", "At Y3, Ru1 and Ru2, a coarser mesh of k-points may change the gradient by up to a quarter, or by 0.04 × 10²¹ V/m² where it is small."]}, "run_times": {"this_property": ["r²SCAN single point with electric field gradients, 2 runs (10 atoms): 11 s (900 k-points) and 16 s (1,944 k-points) on 16 vCPUs (AMD EPYC)."]}}